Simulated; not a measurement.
{"formula": "KMgPuBr6", "space_group": "P-31c", "property": "relaxed structure and formation energy", "method": {"name": "r²SCAN+rVV10", "program": "dft", "known_error": "On compounds of Pa to Cm in our tests, with or without rVV10, it missed over 50 measured formation enthalpies by 0.07 to 0.08 eV per atom and 147 volumes by 2.2% on average."}, "notes": ["A learned potential took the relaxation's first steps, and DFT finished it. No distortion of lower symmetry was looked for, except any that an order of spins or orbitals brings, so the crystal may be unstable against one.", "The values with spin–orbit coupling rest on a further run, with no atom moved and the spins started along c. All the others leave it out. With Pa to Cm we haven't tested the coupling's effect on the formation energy against measurement, and it can differ much between functionals and between programs.", "The hull is built from a list of measured and predicted phases of these elements, in the same method. Most of those were relaxed by a learned potential and then loosely by DFT, which in a few left the potential's cell as it was.", "In our tests the cohesive energies of Th to Cm missed by up to 1 eV per atom.", "The density takes Pu's mass number as 244.", "The formation energy is relative to bcc K, hcp Mg, distorted δ-Pu (not its usual form, antiferromagnetic in r²SCAN+rVV10, unlike the real metal) and solid Br₂.", "Our list of phases has no other structure of this formula, so none was compared.", "A partly filled 5f shell has several states in r²SCAN, and a calculation can end in one that is up to 0.1 eV per atom above the lowest, with another gap and another ranking of the magnetic orders.", "The moments on plutonium are the spins alone, without the orbital moment, which opposes the spin and is usually as large or larger. The real moments on plutonium, and their order, may be quite different, or they may vanish. With five 5f electrons plutonium's real moment is about 1 μB at most, and with six it is zero, so a larger spin here doesn't mean a larger real moment.", "Plutonium has no stable isotope, so this crystal is radioactive.", "With spin–orbit coupling a gap in r²SCAN+rVV10 is usually too narrow, so it needn't be nearer the real one than the gap without.", "r²SCAN+rVV10 can choose the wrong magnetic order, or give one to a crystal that really has none."], "caution": "Some of these results are doubtful; see the notes after them.", "structure": {"cell": {"a": 7.203, "c": 13.642}, "sites": [["K", "2b", 0, 0, 0], ["Mg", "2c", "1/3", "2/3", 0.25], ["Pu", "2d", "2/3", "1/3", 0.25], ["Br", "12i", 0.0208, 0.3775, 0.1348]], "relaxed_in": "r²SCAN+rVV10", "before_relaxation": {"source": "a calculated one from the Alexandria database", "space_group": "P-31c", "cell": {"a": 7.291, "c": 14.439}, "sites": [["K", "2b", 0, 0, 0], ["Mg", "2c", "1/3", "2/3", 0.25], ["Pu", "2d", "2/3", "1/3", 0.25], ["Br", "12i", 0.0189, 0.3773, 0.1411]]}}, "values": {"formation_energy_eV_per_atom": -1.85, "energy_above_hull_meV_per_atom": 45, "cohesive_energy_eV_per_atom": 3.55, "band_gap_eV": 1.07, "gap_is_direct": true, "least_direct_gap_eV": 1.07, "density_g_per_cm3": 4.26, "volume_Å3_per_atom": 34.05, "magnetic_order": "ferromagnetic", "kind_of_order_is_decided_in_this_method": false, "net_moment_μB_per_formula_unit": 5.0, "formation_energy_with_spin_orbit_eV_per_atom": -1.835, "band_gap_with_spin_orbit_eV": 0.93, "dimensions_of_bonding": 3, "is_polar": false, "nearest_neighbours_Å": {"Mg–Br": 2.68, "Pu–Br": 2.88, "K–Br": 3.22}, "neighbours": {"K": "6 Br at 3.22 Å [KBr₆ octahedron]", "Mg": "6 Br at 2.68 Å [MgBr₆ octahedron, angles 87 to 95°]", "Pu": "6 Br at 2.88 Å [PuBr₆ octahedron, angles 80 to 95°]", "Br": "1 Mg at 2.68 Å, 1 Pu at 2.88 Å and 1 K at 3.22 Å"}, "lowest_mixture_of_other_formulas": [{"formula": "K2PuBr5", "space_group": "Pnma", "share_of_atoms": 0.444, "formation_energy_eV_per_atom": -2.012, "structure_is_by_analogy": true}, {"formula": "MgBr2", "space_group": "P-3m1", "share_of_atoms": 0.333, "formation_energy_eV_per_atom": -1.71, "structure_is_from": "the Materials Project"}, {"formula": "PuBr3", "space_group": "C2/m", "share_of_atoms": 0.222, "formation_energy_eV_per_atom": -1.936, "structure_is_from": "the Materials Project"}], "energy_above_that_mixture_meV_per_atom": 45}, "notes_on_the_results": {"notes": ["Through its 6 Br, Mg shares edges with 3 Pu. Through its 6 Br, Pu shares edges with 3 Mg. That count leaves out K.", "The magnetic order is undecided, since the lowest states are too close to rank with confidence.", "A distortion to a lower symmetry strains the crystal by up to 0.2% and shifts atoms by up to 0.02 Å, which is averaged out in the structure that is given.", "The band gap is direct, at M. Both edges of the gap belong to the majority spin. The valence bands are as high at L, to within 0.01 eV. r²SCAN puts the filled 5f levels of plutonium too high and the empty ones too low, so the real gap may be much wider than r²SCAN's, as it was by 1.5 to 2 eV in our tests of three dioxides."]}, "run_times": {"relaxation_and_ground_state": ["The learned potential PET-OMat, first guess at the structure, which DFT may not use (18 atoms): 15 s on 4 vCPUs (AMD EPYC).", "r²SCAN+rVV10 single point, 24 runs (spin-polarised): from 27 s (18 atoms, 48 k-points, light settings) to 3.3 min (36 atoms, 45 k-points) on 16 vCPUs (Intel Xeon), summing to 36 min.", "r²SCAN+rVV10 single point (36 atoms, 48 k-points, spin-polarised): 15 min on 32 vCPUs (Intel Xeon).", "r²SCAN+rVV10 relaxation, 3 runs (spin-polarised): from 5.5 min (18 atoms, 75 k-points, 10 steps) to 10 min (18 atoms, 16 k-points, 12 steps) on 16 vCPUs (Intel Xeon), summing to 21 min.", "r²SCAN+rVV10 relaxation (36 atoms, 12 k-points, spin-polarised, 6 steps): 16 min on 32 vCPUs (Intel Xeon).", "r²SCAN+rVV10 relaxation, with its SCF unconverged (36 atoms, 12 k-points, spin-polarised): 7.5 min on 16 vCPUs (Intel Xeon).", "r²SCAN+rVV10 single point with band energies, 3 runs (18 atoms, spin-polarised): from 77 s (12 k-points, bands at 13 k-points) to 2.6 min (60 k-points, bands at 30 k-points) on 16 vCPUs (Intel Xeon), summing to 6.1 min.", "r²SCAN+rVV10+SOC single point with band energies, 2 runs (18 atoms, 12 k-points): 4.5 min (bands at 13 k-points) and 30 min (with a search for the band edges over many further k-points) on 16 vCPUs (Intel Xeon).", "Together these used 45 vCPU-hours."]}}